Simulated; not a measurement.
{"formula": "Tl2HfSe3", "space_group": "P2_1/m", "property": "point defect", "of": {"defect": "interstitial H"}, "method": {"name": "DD-RSH-CAM supercell at one k-point, with the atoms held where r²SCAN+rVV10 left them after a search in PBEsol, and corrected for its size", "program": "VASP 6.6.1, with our DFT code for the band gap and the permittivities, and pydefect 0.10.1 for the correction", "known_error": "Hydrogen's levels were 0.13 eV from measured ones on average in eight semiconductors."}, "notes": ["Charges from +1 to −1 were calculated, in a supercell of 48 atoms whose images lie 11.3 Å apart. There, at one mean-value k-point, away from Γ, VASP relaxed eleven defect structures with PBEsol, and then, with r²SCAN+rVV10, the best at each charge that the defect held. A relaxation stops, often at its first step in the second functional, once it is predicted to gain under 4 meV more in the first or 8 meV in the second, and that gain is counted. One that runs out of steps may have up to 50 meV left. The size correction (after Kumagai and Oba) uses a static permittivity of 21 to 29 by axis.", "Only its likeliest places were calculated, so a lower one may have been missed. Only the nearest neighbours are listed, so longer bonds may be left out.", "The remaining notes are on the crystal's structure and ground state.", "Without spin–orbit coupling, a narrow gap in r²SCAN+rVV10 of a compound of Sb, Te, Hg or Tl can be too wide as well as too narrow.", "With spin–orbit coupling a gap in r²SCAN+rVV10 is usually too narrow, so it needn't be nearer the real one than the gap without."], "caution": "Some of these results are doubtful; see the notes after them.", "values": {"host_band_gap_eV": 1.09}, "structure": {"cell": {"a": 8.146, "b": 3.882, "c": 10.623, "beta": 97.39}, "sites": [["Tl", "2e", 0.0639, 0.25, 0.1587], ["Tl", "2e", 0.7504, 0.25, 0.5038], ["Hf", "2e", 0.4101, 0.25, 0.8345], ["Se", "2e", 0.1307, 0.25, 0.69], ["Se", "2e", 0.4526, 0.25, 0.2891], ["Se", "2e", 0.6913, 0.25, 0.0139]], "relaxed_in": "r²SCAN+rVV10", "starting_structure": "a measured one from the Crystallography Open Database"}, "ground_state": {"method": "r²SCAN+rVV10", "program": "our DFT code", "energy_above_hull_meV_per_atom": 0, "magnetic_order": "none"}, "notes_on_the_results": {"notes": ["VASP then ran DD-RSH-CAM on two of the defect's structures and on the perfect cell, with the atoms held. Those are the states that were stable in r²SCAN or might become so, and the hybrid hasn't tested any other charge. The valence-band top is the perfect cell's highest level, moved by r²SCAN's step from its k-point to the true top, and the gap of 1.1 eV is DD-RSH-CAM's by our DFT code. These values leave out spin–orbit coupling, which narrows the ground state's gap by 0.13 eV. DD-RSH-CAM's share of exact exchange falls from 100% at short range to 11% at long range, which is the inverse of the crystal's electronic permittivity, and is half way between at 0.4 Å. Where a band edge is made of d levels whose shell isn't full, DD-RSH-CAM's gap can be far too wide: by 1 to 3 eV in the monoxides from MnO to NiO (Liu et al., 2020, J. Phys.: Condens. Matter 32, 015502). In our tests it is 0.7 eV too wide in TiO₂, whose shell is empty, and in LiCoO₂, whose cobalt has no moment, it is 6.5 eV where HSE06 gives 4.2.", "As the Fermi level rises through the gap, the defect's charge seems to go from +1 to −1. (+1/−1) isn't settled: at a charge of 0, its electron might trap itself in so polar a crystal, and no distortion that would trap it was calculated. Whatever that state's energy, the charges +1 and −1 cross 0.65 eV above the valence-band top and 0.43 eV below the conduction-band bottom, so the donor level is at least that deep. The charge of −1 may not be stable at all, since the state at a charge of 0 may lie lower.", "Counting from the valence-band top, the study from r²SCAN+rVV10's energies, in HSE06's gap of 1.0 eV, has (+1/−1) at 0.43 eV. That puts (+1/−1) 0.60 eV below HSE06's conduction-band bottom.", "At a charge of +1, it has 1 Se at 1.51 Å. At a charge of −1, it has 2 Hf at 1.88 Å."]}, "run_times": {"this_property": ["Our DFT code, r²SCAN DFPT permittivity and Born charges with their ground state (12 atoms, 120 k-points, further k-points of its own for the field's response): 9 s on one H100 GPU.", "Our DFT code, RPA@r²SCAN dielectric matrix at one q-point with its ground state (12 atoms, 2 k-points, 1,390 empty bands, 150 eV screening cutoff): 62 s on 16 vCPUs (Intel Xeon).", "Our DFT code, DD-RSH-CAM single point (12 atoms, 48 k-points): 7.3 min on 16 vCPUs (Intel Xeon).", "Our DFT code, DD-RSH-CAM's screened stand-in single point with band energies (12 atoms, 48 k-points, bands at 1 k-point): 8.4 min on 16 vCPUs (Intel Xeon).", "Our DFT code, r²SCAN single point, 2 runs (12 atoms): 16 s (30 k-points) and 35 s (120 k-points) on 4 vCPUs (AMD EPYC).", "Our DFT code, r²SCAN single point with band energies (12 atoms, 72 k-points, bands at 137 k-points): 18 s on 16 vCPUs (AMD EPYC).", "Our DFT code, r²SCAN single point with band energies (12 atoms, 72 k-points, bands at 28 k-points): 30 s on 4 vCPUs (AMD EPYC).", "Our DFT code, HSE06 single point with band energies (12 atoms, 48 k-points, bands at 1 k-point): 3.3 min on 16 vCPUs (AMD EPYC).", "Our DFT code, r²SCAN single point with band energies (12 atoms, 70 k-points, bands at 4 k-points): 19 s on 4 vCPUs (AMD EPYC).", "Our DFT code, r²SCAN DFPT Γ-point phonons, permittivity and Born charges with their ground state (12 atoms, 72 k-points, 270-point k-mesh for the density and further k-points of its own for the field's response): 11 s on one H100 GPU.", "pydefect, finite-size charge corrections, 13 runs: 1 to 2 s each on 4 vCPUs (AMD EPYC), summing to 25 s.", "Its runs, timed or not, include those on the perfect crystal, and the semilocal search for the defect's structures."]}}